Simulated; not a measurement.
{"material": "amorphous SiO₂/largely crystalline HfO₂ with an oxide layer of 50% Hg and 50% Sc", "family": "dipole layers between amorphous silica and largely crystalline hafnia", "design": {"dopant": "Sc", "codopant": "Hg", "share": 50}, "added_cations_1e14_per_cm2": {"Hg": 3.63, "Sc": 3.63}, "method": "Learned potentials made this structure. NEP89 quenched the two films, and PET-MAD relaxed them, and then, with every mass set to 25 u, melted the middle of the stack at 5000 K, held it at 3200 K for 4.5 ps, cooled it to 1400 K in 9 ps and then to 100 K, and relaxed it. r²SCAN at 500 eV (PAW, Γ point, dipole correction) then relaxed it for up to 12 steps, towards 0.12 eV/Å. Atoms tagged 0 stayed where the potentials put them, and those tagged 2 moved as one body. The undoped stacks' and crystalline oxides' values were calculated beforehand in the DFT code, with the same PAW files. A threshold shift is the vacuum step of a blank, which is the same stack with a layer of HfO₂, less this stack's.", "check_against_measurements": "This method missed its check: for six elements, differences between mean shifts were 0.32 V off, where 0.25 was allowed and predicting no change gives 0.44. That supports a large change's direction, and not its size. The other quantities are unchecked. No measured shift was compared for Hg. Measured with Sc alone, in other stacks: −0.05 V for a whole film of its oxide, with fixed charge taken out (Adachi et al., ECS Transactions 11(4), 157, 2007).", "limits": "There is no silicon channel, gate metal or fixed charge, and the layer was put at the interface by hand. The potentials have no explicit long-range electrostatics. PET-MAD's energies favour large dipoles more than r²SCAN's do, so it probably exaggerates differences between layers. The slab's free faces can set its gap. The melt's height is fixed by an assumed volume for each oxide, which the added thickness mostly repeats.", "note": "This is one small glass. Its step scatters from glass to glass by 0.6 to 1.2 V, depending on the layer, so only the mean of many is a prediction. A state's shares are as the DFT code divides it among the atoms, and another division would give other shares.", "zero_of_the_shifts": "The blank only adds HfO₂ to HfO₂, which should shift nothing, yet its vacuum step lies 0.26 ± 0.05 V from that of the stack with no layer, for an unknown cause. So the zero of these shifts is unsure by about that much, and those from the blank were mostly more negative than the measured ones.", "r2SCAN": {"vacuum_step_hafnia_less_silica_eV": -1.103, "slab_gap_eV": 1.944, "highest_filled_state_shares": {"O": 0.93, "Si": 0.0, "Hf": 0.02, "Hg": 0.03, "Sc": 0.01}, "lowest_empty_state_shares": {"O": 0.49, "Si": 0.04, "Hf": 0.0, "Hg": 0.45, "Sc": 0.02}, "threshold_shift_V": -0.262, "largest_force_left_eV_per_angstrom": 0.682, "dopants": {"Hg": {"effective_coordination_number": 2.57, "oxygen_bond_angstrom": 2.114, "share_of_its_oxygens_on_Si": 0.67, "share_of_its_oxygens_on_Hf": 0.22}, "Sc": {"effective_coordination_number": 5.75, "oxygen_bond_angstrom": 2.124, "share_of_its_oxygens_on_Si": 0.42, "share_of_its_oxygens_on_Hf": 0.63}}, "Si_O_Si_bridges": 43, "oxygens_on_one_Si": 11, "O_O_bonds": 0}, "structure_from_the_learned_potentials": {"cell_angstrom": [10.5, 10.5, 29.0], "elements": "O O O O O Si Si O Si Si Si Si O O O O O O Si O O O Si O Si Si O Si Si O O O O O O Si O O O O Si O O O O Si Si Si O O O Si Si Si O O O O O O O Si O O O Si O O Si Si O O Hf O O O Hf Hf O O O O Hf O O Hf O O Hf O Hf O O O Hf O O O O O Hf Hf O O O O O O O Hf O O O O O O O Hf Hf Hf Hf O O O O O Hf O O Hf Hf O O Hf Hf O O Hf Hf O Hf Hf O O O O O O Hg O Hg O O Sc Hg Sc O O O Hg Sc Sc", "tags": "000111011101001011000011101100111010001100010100101011000010011110001111122112112121112111222211122221122222211211121122211122222212112112111221111111111111111111", "positions_angstrom": [[0.65, 7.372, 8.72], [7.923, 1.244, 8.949], [8.606, 9.774, 5.936], [0.689, 1.014, 15.296], [3.188, 10.28, 10.775], [7.75, 6.832, 10.106], [7.054, 9.508, 6.379], [6.392, 7.207, 10.887], [8.289, 2.776, 9.327], [5.316, 6.377, 11.821], [3.577, 5.791, 7.311], [4.366, 8.503, 13.632], [9.646, 9.429, 8.244], [1.666, 3.479, 5.384], [8.969, 7.903, 10.245], [0.365, 2.667, 7.482], [1.004, 3.079, 13.546], [1.265, 6.079, 10.834], [6.63, 6.561, 7.114], [2.725, 1.775, 7.006], [2.504, 6.864, 6.712], [7.392, 6.573, 8.559], [2.078, 2.714, 12.32], [1.387, 1.423, 11.524], [4.441, 1.151, 13.658], [6.426, 0.661, 8.686], [5.228, 1.021, 12.239], [7.33, 4.29, 11.472], [10.016, 9.482, 6.676], [9.395, 3.806, 5.611], [9.56, 2.683, 10.318], [8.275, 5.469, 10.826], [4.931, 8.416, 15.207], [0.58, 0.2, 6.492], [4.927, 8.967, 12.11], [1.262, 1.297, 7.495], [8.175, 3.65, 7.924], [7.003, 2.709, 5.685], [7.02, 3.282, 10.247], [3.932, 6.147, 11.03], [0.353, 3.848, 6.335], [1.536, 0.612, 8.924], [5.041, 6.431, 7.403], [5.39, 1.504, 14.901], [3.737, 4.37, 6.565], [2.315, 7.085, 14.822], [5.783, 1.675, 5.994], [3.136, 2.977, 6.0], [8.078, 3.665, 12.762], [4.432, 2.27, 5.267], [6.562, 4.36, 19.614], [7.929, 3.869, 6.338], [2.627, 5.367, 10.441], [1.671, 0.194, 10.47], [6.676, 9.743, 7.952], [6.801, 7.912, 6.209], [5.627, 1.62, 7.629], [6.175, 0.134, 5.552], [5.253, 6.923, 13.349], [0.434, 5.36, 6.952], [0.163, 8.031, 6.259], [10.257, 8.527, 9.46], [0.6, 9.438, 10.547], [5.931, 4.874, 12.012], [2.917, 7.694, 13.44], [0.928, 6.899, 7.165], [2.892, 5.455, 8.742], [7.207, 5.324, 6.227], [4.739, 10.329, 11.259], [1.062, 2.592, 15.156], [2.513, 3.844, 11.213], [1.022, 6.102, 14.797], [10.243, 2.847, 18.29], [1.513, 0.273, 21.72], [10.258, 8.378, 23.73], [8.376, 3.764, 18.069], [8.895, 0.261, 15.874], [3.261, 1.689, 22.204], [3.319, 2.252, 13.244], [10.167, 4.302, 19.742], [6.762, 0.319, 23.675], [8.303, 9.113, 18.62], [10.259, 6.938, 22.207], [3.382, 9.556, 19.997], [8.933, 1.245, 17.679], [8.397, 5.387, 19.507], [5.009, 8.052, 21.916], [3.278, 1.599, 19.815], [1.672, 10.466, 19.65], [2.021, 8.431, 15.623], [5.01, 9.526, 23.305], [8.521, 5.524, 21.721], [3.26, 0.32, 23.676], [8.507, 8.05, 21.919], [3.193, 2.371, 17.806], [1.292, 1.294, 18.022], [7.27, 6.987, 15.682], [6.756, 8.378, 23.733], [5.01, 2.804, 21.913], [6.761, 5.568, 23.676], [5.01, 4.275, 23.304], [1.358, 5.507, 19.565], [6.051, 4.216, 16.112], [10.263, 5.569, 23.68], [3.26, 5.57, 23.678], [3.261, 8.38, 23.731], [8.521, 0.272, 21.721], [1.512, 5.522, 21.721], [10.262, 0.318, 23.678], [10.151, 8.11, 18.411], [10.177, 1.641, 20.043], [8.51, 2.801, 21.918], [10.292, 6.818, 20.101], [8.635, 6.686, 18.04], [3.199, 6.361, 20.022], [1.509, 8.051, 21.92], [3.815, 10.179, 14.014], [1.594, 10.06, 16.481], [3.258, 6.94, 22.205], [6.758, 6.939, 22.207], [1.51, 9.525, 23.306], [6.763, 6.796, 20.115], [3.36, 0.451, 16.888], [0.957, 6.384, 17.814], [5.015, 0.276, 21.72], [10.262, 3.128, 23.728], [8.51, 9.524, 23.306], [6.758, 3.13, 23.729], [1.513, 2.801, 21.916], [1.512, 4.274, 23.305], [8.651, 0.288, 19.58], [3.262, 3.129, 23.73], [5.55, 9.444, 18.089], [5.072, 5.804, 19.435], [6.759, 1.691, 22.205], [10.326, 9.558, 19.917], [1.72, 3.873, 18.335], [8.513, 4.274, 23.305], [4.941, 0.181, 19.498], [6.805, 1.101, 20.056], [6.331, 3.334, 17.896], [10.261, 1.688, 22.204], [5.011, 5.525, 21.719], [4.415, 4.085, 18.311], [8.695, 1.041, 14.058], [3.315, 6.069, 15.668], [10.053, 9.274, 16.507], [5.608, 0.165, 9.957], [10.491, 6.354, 12.424], [5.254, 1.654, 17.905], [9.248, 1.671, 12.18], [0.06, 3.463, 16.141], [1.522, 9.045, 18.207], [5.19, 10.263, 16.167], [6.995, 3.397, 14.484], [1.61, 5.04, 16.426], [7.21, 9.851, 16.087], [5.511, 6.619, 17.665], [2.485, 3.035, 15.894], [8.748, 6.827, 14.262], [7.042, 8.053, 17.456], [5.39, 6.313, 15.647]]}, "structure_after_r2SCAN": {"cell_angstrom": [10.5, 10.5, 29.0], "elements": "O O O O O Si Si O Si Si Si Si O O O O O O Si O O O Si O Si Si O Si Si O O O O O O Si O O O O Si O O O O Si Si Si O O O Si Si Si O O O O O O O Si O O O Si O O Si Si O O Hf O O O Hf Hf O O O O Hf O O Hf O O Hf O Hf O O O Hf O O O O O Hf Hf O O O O O O O Hf O O O O O O O Hf Hf Hf Hf O O O O O Hf O O Hf Hf O O Hf Hf O O Hf Hf O Hf Hf O O O O O O Hg O Hg O O Sc Hg Sc O O O Hg Sc Sc", "tags": "000111011101001011000011101100111010001100010100101011000010011110001111122112112121112111222211122221122222211211121122211122222212112112111221111111111111111111", "positions_angstrom": [[0.65, 7.372, 8.72], [7.923, 1.244, 8.949], [8.606, 9.774, 5.936], [0.305, 1.57, 14.901], [3.187, 10.272, 10.733], [7.717, 6.958, 10.076], [7.054, 9.508, 6.379], [6.341, 7.281, 10.852], [8.302, 2.785, 9.296], [5.263, 6.443, 11.767], [3.577, 5.791, 7.311], [4.268, 8.806, 13.469], [9.646, 9.429, 8.244], [1.666, 3.479, 5.384], [8.948, 7.986, 10.251], [0.365, 2.667, 7.482], [0.803, 3.451, 13.125], [1.266, 6.103, 10.865], [6.63, 6.561, 7.114], [2.725, 1.775, 7.006], [2.504, 6.864, 6.712], [7.392, 6.573, 8.559], [1.972, 2.807, 12.1], [1.352, 1.42, 11.479], [4.328, 1.517, 13.473], [6.426, 0.661, 8.686], [4.97, 1.414, 11.991], [7.382, 4.426, 11.479], [10.016, 9.482, 6.676], [9.395, 3.806, 5.611], [9.632, 2.751, 10.215], [8.301, 5.609, 10.813], [4.67, 8.665, 15.056], [0.58, 0.2, 6.492], [5.104, 9.283, 12.136], [1.262, 1.297, 7.495], [8.175, 3.65, 7.924], [7.003, 2.709, 5.685], [7.112, 3.337, 10.326], [3.923, 6.105, 10.972], [0.353, 3.848, 6.335], [1.536, 0.612, 8.924], [5.041, 6.431, 7.403], [5.304, 1.903, 14.664], [3.737, 4.37, 6.565], [1.96, 7.635, 14.322], [5.783, 1.675, 5.994], [3.136, 2.977, 6.0], [8.293, 4.032, 12.787], [4.432, 2.27, 5.267], [6.288, 4.941, 19.354], [7.929, 3.869, 6.338], [2.604, 5.373, 10.367], [1.664, 0.174, 10.454], [6.676, 9.743, 7.952], [6.801, 7.912, 6.209], [5.627, 1.62, 7.629], [6.175, 0.134, 5.552], [5.013, 7.09, 13.215], [0.434, 5.36, 6.952], [0.163, 8.031, 6.259], [10.264, 8.539, 9.456], [0.606, 9.428, 10.548], [5.99, 4.991, 12.052], [2.779, 8.17, 13.042], [0.928, 6.899, 7.165], [2.892, 5.455, 8.742], [7.207, 5.324, 6.227], [4.704, 10.529, 11.215], [0.754, 3.107, 14.788], [2.478, 3.811, 10.941], [0.525, 6.718, 14.186], [9.91, 3.486, 17.88], [1.159, 1.043, 21.234], [9.903, 9.148, 23.244], [8.059, 4.38, 17.691], [8.42, 0.655, 15.545], [2.906, 2.46, 21.718], [3.082, 2.517, 13.212], [9.865, 4.964, 19.298], [6.408, 1.09, 23.189], [7.926, 9.766, 18.215], [9.904, 7.708, 21.721], [2.968, 10.185, 19.577], [8.541, 1.873, 17.219], [8.067, 6.016, 19.094], [4.655, 8.823, 21.43], [2.892, 2.222, 19.375], [1.292, 11.126, 19.207], [1.572, 8.964, 15.083], [4.656, 10.296, 22.819], [8.167, 6.294, 21.235], [2.906, 1.091, 23.19], [8.152, 8.82, 21.433], [2.877, 2.919, 17.384], [0.931, 1.927, 17.558], [7.063, 7.343, 15.231], [6.402, 9.149, 23.247], [4.655, 3.574, 21.427], [6.407, 6.339, 23.19], [4.656, 5.046, 22.818], [1.021, 6.191, 19.103], [5.839, 4.568, 15.936], [9.908, 6.34, 23.194], [2.906, 6.341, 23.192], [2.906, 9.15, 23.245], [8.167, 1.043, 21.235], [1.158, 6.293, 21.235], [9.908, 1.088, 23.192], [9.768, 8.773, 18.019], [9.809, 2.327, 19.56], [8.156, 3.572, 21.432], [9.965, 7.496, 19.627], [8.313, 7.304, 17.593], [2.866, 6.989, 19.494], [1.155, 8.821, 21.434], [3.768, 10.516, 13.843], [1.226, 10.595, 16.028], [2.904, 7.711, 21.719], [6.403, 7.71, 21.721], [1.156, 10.296, 22.82], [6.412, 7.473, 19.57], [2.958, 0.977, 16.414], [0.565, 6.979, 17.294], [4.66, 1.047, 21.234], [9.908, 3.899, 23.242], [8.156, 10.295, 22.82], [6.404, 3.9, 23.243], [1.158, 3.571, 21.43], [1.158, 5.045, 22.819], [8.288, 0.962, 19.135], [2.908, 3.899, 23.244], [5.161, 9.926, 17.822], [4.731, 6.313, 19.045], [6.405, 2.462, 21.719], [9.95, 10.251, 19.483], [1.418, 4.526, 17.87], [8.159, 5.045, 22.819], [4.54, 0.758, 19.122], [6.469, 2.006, 19.468], [6.083, 3.667, 17.816], [9.907, 2.458, 21.718], [4.657, 6.296, 21.233], [4.164, 4.527, 18.008], [8.328, 1.112, 13.662], [2.833, 6.536, 15.18], [9.677, 9.747, 16.06], [5.639, 0.208, 9.957], [10.31, 5.392, 12.223], [4.833, 2.081, 17.468], [9.105, 1.717, 11.946], [-0.275, 4.109, 15.604], [1.134, 9.662, 17.768], [4.829, 10.702, 15.89], [7.06, 3.978, 14.479], [1.287, 5.566, 16.057], [6.805, 10.176, 15.796], [5.156, 7.063, 17.256], [2.149, 3.602, 15.5], [9.012, 7.14, 14.83], [6.61, 8.554, 17.224], [5.147, 6.597, 15.337]]}, "run_times": ["melt and quench of 2 cells with the learned potential PET-MAD, 64 runs (162 atoms): 2,800 to 8,957 s each on 4 vCPUs (AMD EPYC, Intel Xeon).", "r²SCAN relaxation, 122 runs (162 atoms): 133 to 1,452 s each on 16 vCPUs (AMD EPYC, Intel Xeon).", "HSE06 single point, 2 runs (162 atoms): 422 to 810 s each on 16 vCPUs (AMD EPYC, Intel Xeon)."]}